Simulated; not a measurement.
{"formula": "NaNi(SO4)F·2H2O", "space_group": "P2_1/m", "property": "dielectric response", "method": {"name": "r²SCAN+U (U = 2.4 eV on Ni) finite displacements for the vibrations and the Born charges, by forces and Berry phases, and HSE06 perturbation theory for the electronic permittivity, at 0 K, in its magnetic order", "program": "dft", "known_error": "In our tests of this method on magnetic insulators in which HSE06 gave a value, most of them with a U, the electronic permittivity was typically 5% from the measured one (12 crystals, whose mean errors reached 10%), and the static one typically 7% (15, many measured at room temperature, whose mean errors reached 21%), but no tested crystal was molecular or hydrogen-bonded."}, "notes": ["Perturbation theory here doesn't take r²SCAN with spin, so the electronic permittivity is HSE06's, on the same structure.", "Harmonic stretches of bonds to H lie several per cent above the real ones.", "Any group that turns in the real crystal, and would add to the static permittivity, is held here in one orientation.", "The indices and the reflectance, at normal incidence, hold well below the gap and above the vibrations, and the polarisability is by Clausius and Mossotti's relation. A single permittivity is a mean over directions, and the single index and the reflectance follow from the mean electronic permittivity. The principal indices are listed lowest first, and the birefringence is their spread.", "Tensors have x along a and y in the plane of a and b, and a Born tensor is that of the atom at its site's listed position, with a row for each direction of the field. An element's sites are numbered in the structure's order.", "The listed frequencies are harmonic, at Γ and transverse, with each degenerate set given once. Stability away from Γ wasn't calculated.", "The remaining notes are on the crystal's structure and ground state.", "In our tests on oxides of divalent Mn or Ni, the gap in r²SCAN with a U was mostly too narrow, by up to 1.8 eV.", "r²SCAN+U can choose the wrong magnetic order, or give one to a crystal that really has none."], "structure": {"cell": {"a": 5.662, "b": 7.239, "c": 7.125, "beta": 114.01}, "sites": [["Na", "2e", 0.3818, 0.25, 0.8109], ["Ni", "2a", 0, 0, 0], ["H", "4f", 0.2922, 0.5915, 0.375], ["H", "4f", 0.42, 0.0722, 0.3058], ["S", "2e", 0.8546, 0.25, 0.304], ["O", "2e", 0.1214, 0.25, 0.4551], ["O", "2e", 0.6715, 0.25, 0.4089], ["O", "4f", 0.2062, 0.5827, 0.8296], ["O", "4f", 0.3288, 0.5454, 0.2609], ["F", "2e", 0.1352, 0.25, 0.9867]], "relaxed_in": "r²SCAN+U (U = 2.4 eV on Ni)", "starting_structure": "a calculated one from the Materials Project"}, "values": {"static_permittivity": 6.25, "electronic_permittivity": 2.38, "ionic_permittivity": 3.87, "refractive_index": 1.54, "principal_refractive_indices": [1.521, 1.543, 1.564], "birefringence": 0.042, "reflectance_below_the_gap": 0.046, "electronic_polarisability_Å3_per_formula_unit": 10.0, "static_permittivity_tensor": [[5.9, 0, 0.5], [0, 7.3, 0], [0.5, 0, 5.55]], "electronic_permittivity_tensor": [[2.37, 0, -0.06], [0, 2.38, 0], [-0.06, 0, 2.39]], "born_charges_e": [{"site": "Na", "mean": 1.16, "tensor": [[1.15, 0, 0.06], [0, 1.16, 0], [0.05, 0, 1.16]]}, {"site": "Ni", "mean": 2.05, "tensor": [[1.86, -0.11, -0.06], [-0.16, 2.15, 0.29], [-0.17, 0.15, 2.15]]}, {"site": "H1", "mean": 0.59, "tensor": [[0.45, -0.13, -0.22], [-0.11, 0.59, 0.32], [-0.21, 0.37, 0.74]]}, {"site": "H2", "mean": 0.6, "tensor": [[0.78, 0.4, 0.18], [0.27, 0.7, 0.1], [0.12, 0.07, 0.33]]}, {"site": "S", "mean": 3.48, "tensor": [[3.56, 0, -0.56], [0, 3.44, 0], [-0.18, 0, 3.43]]}, {"site": "O1", "mean": -1.3, "tensor": [[-1.49, 0, -0.45], [0, -0.93, 0], [-0.51, 0, -1.46]]}, {"site": "O2", "mean": -1.74, "tensor": [[-2.34, 0, 0.69], [0, -1.31, 0], [0.66, 0, -1.56]]}, {"site": "O3", "mean": -1.45, "tensor": [[-1.14, -0.27, 0.34], [-0.19, -1.77, 0.72], [0.25, 0.65, -1.44]]}, {"site": "O4", "mean": -1.04, "tensor": [[-1.03, 0.22, -0.15], [0.14, -0.98, -0.15], [-0.11, -0.19, -1.11]]}, {"site": "F", "mean": -1.07, "tensor": [[-0.85, 0, 0.03], [0, -1.6, 0], [0.05, 0, -0.76]]}], "infrared_active_frequencies_cm-1": [78, 99, 125, 136, 147, 161, 166, 175, 199, 203, 210, 239, 253, 259, 282, 292, 310, 372, 397, 406, 462, 464, 471, 486, 587, 604, 619, 665, 714, 787, 845, 895, 969, 1035, 1062, 1209, 1602, 1645, 3447, 3469, 3519, 3596], "permittivity_that_each_adds": [0.16, 0.55, 0.36, 0.17, 0.04, 0.16, 0.27, 0.1, 0.07, 0.22, 0.01, 0.04, 0.11, 0.15, 0.07, 0.23, 0.03, 0.04, 0.01, 0.05, 0.0, 0.01, 0.13, 0.15, 0.13, 0.06, 0.0, 0.02, 0.05, 0.16, 0.0, 0.02, 0.01, 0.11, 0.08, 0.04, 0.0, 0.01, 0.01, 0.01, 0.01, 0.02], "other_optical_frequencies_cm-1": [62, 100, 118, 122, 128, 136, 143, 192, 204, 214, 222, 255, 258, 273, 314, 353, 381, 443, 452, 476, 500, 592, 606, 642, 663, 717, 755, 766, 803, 970, 1055, 1108, 1203, 1676, 1712, 3457, 3486, 3517, 3542], "highest_polar_longitudinal_frequency_cm-1": 3634}, "ground_state": {"method": "r²SCAN+U", "program": "dft", "energy_above_hull_meV_per_atom": 0, "magnetic_order": "antiferromagnetic"}, "notes_on_the_results": {"notes": ["Of the 3.87 that the ions add to the mean permittivity, 0.55 comes from the vibration at 99 cm⁻¹ (kinetic energy 37% Na, 31% O and 24% Ni) and 0.36 from that at 125 cm⁻¹ (53% Na, 32% O and 10% Ni). The lowest vibration that adds 0.1 or more is at 78 cm⁻¹ (56% O, 23% Na and 18% Ni), and adds 0.16. The polar vibrations' mean frequency, weighted by what each adds and taken over inverse squares, is 158 cm⁻¹.", "The lowest optical vibration's kinetic energy is 69% O and 28% Na, and the highest one's 93% H.", "The structure's symmetry forbids piezoelectricity.", "For comparison, the crystal was relaxed again and calculated wholly in PBEsol, with a U of 6.2 eV on Ni. Its volume there is the same. Its gap on the k-mesh is then 4.49 eV. That gives a mean electronic permittivity of 2.57 and a static one of 6.67, with the lowest vibration at 59 cm⁻¹. That relaxation, and any run in PBEsol with phonons or Berry phases, count in this record's times, but not in its values."]}, "run_times": {"this_property": ["r²SCAN+U finite-difference Γ-point phonons with their ground state (28 atoms, 40 k-points, spin-polarised): 12 min on 16 vCPUs (AMD EPYC).", "r²SCAN+U single point with Berry-phase polarisation, 48 runs (28 atoms, 4×4×4 k-mesh, spin-polarised): 14 to 41 s each on 16 vCPUs, summing to 17 min.", "HSE06 single point (28 atoms, 12 k-points, spin-polarised): 23 s on 16 vCPUs (AMD EPYC).", "HSE06 DFPT permittivity and Born charges with their ground state (28 atoms, 12 k-points, further k-points of its own for the field's response, spin-polarised): 5.2 min on 16 vCPUs (AMD EPYC).", "PBEsol+U single point, 2 runs (28 atoms, spin-polarised): 8 s (40 k-points) and 24 s (160 k-points) on 16 vCPUs (AMD EPYC).", "PBEsol+U relaxation (28 atoms, 40 k-points, spin-polarised, 8 steps): 23 s on 16 vCPUs (AMD EPYC).", "PBEsol+U single point with band energies, 2 runs (28 atoms, 160 k-points, spin-polarised): 30 s (bands at 44 k-points) and 34 s (bands at 103 k-points) on 16 vCPUs (AMD EPYC).", "PBEsol+U DFPT Γ-point phonons, permittivity and Born charges with their ground state (28 atoms, 40 k-points, further k-points of its own for the field's response, spin-polarised): 2.1 min on 16 vCPUs (AMD EPYC).", "Together these used 10 vCPU-hours."]}}